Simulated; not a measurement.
{"material": "amorphous Si₀.₈Ti₀.₂O₁.₇₁N₀.₁₉ on GaSb", "family": "amorphous insulators on silicon, germanium and other cubic channels", "design": {"channel": "GaSb", "host": "Si", "guest": "Ti", "share": 0.2, "nitrogen": 0.1}, "what": "one periodic stack of amorphous Si₀.₈Ti₀.₂O₁.₇₁N₀.₁₉ and GaSb(001), with two interfaces", "formula": "Ga48Ti12N12O114Sb40Si48", "method": "A stack is periodic, with two abrupt interfaces on GaSb(001), and has no native oxide, interlayer, hydrogen or fixed charge. Both of the channel's faces end in Ga. The insulator has just enough extra anions to take the electrons of the faces' cut bonds. The insulator was melted and quenched between the faces by the learned potential PET-MAD, with every mass set to 25 u, under restraints that keep the channel whole, its back bonds free of anions, the anions apart and the film unpolarised. Then r²SCAN relaxed it for up to about eight steps at one k-point, with the channel's inner planes held, and lined up the two sides by the potentials at their atoms. The insulator's edges are medians over 6 cells of the glass alone, which PET-MAD quenched and r²SCAN relaxed. They are from PBE0 with 1/ε∞ of exact exchange, in one snapshot of PET-MAD's zero-point and 300 K vibrations. The channel's edges are HSE06's at r²SCAN's lattice, with the valence edge raised as spin–orbit coupling raises r²SCAN's. The code is our DFT code, but for the channel's lattice and spin–orbit shift and the glass's ε∞, which are VASP's.", "check_against_measurements": {"summary": "This method failed its check, against internal photoemission from one group on 12 channels and photoemission from seven groups on silicon. Between channels, a change in the insulator's conduction edge over the channel's valence edge was 0.68 eV off (root mean square), where 0.5 was allowed and predicting no change gives 0.70. A change of insulator was 0.69 eV off for electrons, against 0.64, and 0.87 for holes, against 0.92. Without silica, both were about twice as far off as predicting no change. Against internal photoemission, the conduction edges of insulators other than silica lay 0.5 eV too low on silicon, on average, and 0.5 eV too high on germanium. Barriers for holes were 0.7 eV too high on average, and Al₂O₃'s and HfO₂'s on silicon 0.9 to 2.3 eV too high. Nine of the alloy channels weren't compared, SiGe among them. The channel's gap, which the barrier for electrons subtracts, is unchecked, as are the density, the permittivity and the bonds.", "properties": {}}, "caveats": ["The potential feels no long-range field, and it sets where the ions near the interface end up, and so the interface's dipole. Melting eight pairs again in r²SCAN moved their mean barriers by up to 0.7 eV, and the standard errors leave that out.", "A stack has a gap if r²SCAN gives it over 0.3 eV at its one k-point. The others are averaged in, and the mean is unsound if they are the majority.", "By our own rule, a cell is partly crystallised if its cations' strongest Bragg peak is over half a perfect crystal's. Glassy ones have 0.15 to 0.4 of it, and some lie between.", "The hybrid's gaps of these glasses can miss those of real films by about 2 eV either way. Silica's is 9.9 eV against a measured 8.9 (Afanas'ev and Stesmans, 2000)."], "this_stack": {"electron_barrier_ev": 2.778, "hole_barrier_ev": 3.578, "r2scan_gap_at_one_k_point_ev": 0.728}, "mean_of_all_stacks": {"electron_barrier_ev": 2.728, "hole_barrier_ev": 3.629, "percent_with_a_gap": 70.0}, "partly_crystallised": false, "strongest_bragg_peak_of_the_cations": 0.12, "mean_atom_of_the_channel_faces": {"bonds_to_insulator_anions": 1.812, "bonds_to_insulator_cations": 0.125, "bonds_along_the_face": 0.0, "share_with_under_four_bonds": 0.25}, "largest_force_left_ev_angstrom": 0.121, "quench_ps": 13.8, "structure_from_learned_potential": {"lattice_angstrom": [[12.272, 0.0, 0.0], [0.0, 12.272, 0.0], [0.0, 0.0, 35.548]], "sites_fractional": [["Ga", 0.0395, 0.0158, 0.4275], ["Ga", 0.2836, 0.3372, 0.4469], ["Ga", 0.0533, 0.5407, 0.4306], ["Ga", 0.2414, 0.7351, 0.4347], ["Ga", 0.5251, 0.061, 0.423], ["Ga", 0.7277, 0.2512, 0.4223], ["Ga", 0.492, 0.4844, 0.4113], ["Ga", 0.7037, 0.678, 0.4364], ["Sb", 0.1339, 0.3766, 0.3918], ["Sb", 0.3536, 0.1453, 0.39], ["Sb", 0.1304, 0.8644, 0.3872], ["Sb", 0.3735, 0.6402, 0.385], ["Sb", 0.6272, 0.3681, 0.3732], ["Sb", 0.878, 0.1218, 0.3919], ["Sb", 0.6274, 0.8713, 0.3976], ["Sb", 0.8748, 0.6212, 0.3926], ["Ga", 0.0014, 0.2516, 0.3473], ["Ga", 0.257, 0.0003, 0.3461], ["Ga", 0.9948, 0.748, 0.3456], ["Ga", 0.2513, 0.5027, 0.3456], ["Ga", 0.4874, 0.2371, 0.342], ["Ga", 0.7505, 0.9936, 0.348], ["Ga", 0.5058, 0.761, 0.3458], ["Ga", 0.7605, 0.505, 0.3429], ["Sb", 0.125, 0.125, 0.3021], ["Sb", 0.375, 0.375, 0.3021], ["Sb", 0.125, 0.625, 0.3021], ["Sb", 0.375, 0.875, 0.3021], ["Sb", 0.625, 0.125, 0.3021], ["Sb", 0.875, 0.375, 0.3021], ["Sb", 0.625, 0.625, 0.3021], ["Sb", 0.875, 0.875, 0.3021], ["Ga", 0.0, 0.0, 0.2589], ["Ga", 0.25, 0.25, 0.2589], ["Ga", 0.0, 0.5, 0.2589], ["Ga", 0.25, 0.75, 0.2589], ["Ga", 0.5, 0.0, 0.2589], ["Ga", 0.75, 0.25, 0.2589], ["Ga", 0.5, 0.5, 0.2589], ["Ga", 0.75, 0.75, 0.2589], ["Sb", 0.125, 0.375, 0.2158], ["Sb", 0.375, 0.125, 0.2158], ["Sb", 0.125, 0.875, 0.2158], ["Sb", 0.375, 0.625, 0.2158], ["Sb", 0.625, 0.375, 0.2158], ["Sb", 0.875, 0.125, 0.2158], ["Sb", 0.625, 0.875, 0.2158], ["Sb", 0.875, 0.625, 0.2158], ["Ga", 0.0, 0.25, 0.1726], ["Ga", 0.25, 0.0, 0.1726], ["Ga", 0.0, 0.75, 0.1726], ["Ga", 0.25, 0.5, 0.1726], ["Ga", 0.5, 0.25, 0.1726], ["Ga", 0.75, 0.0, 0.1726], ["Ga", 0.5, 0.75, 0.1726], ["Ga", 0.75, 0.5, 0.1726], ["Sb", 0.125, 0.125, 0.1295], ["Sb", 0.375, 0.375, 0.1295], ["Sb", 0.125, 0.625, 0.1295], ["Sb", 0.375, 0.875, 0.1295], ["Sb", 0.625, 0.125, 0.1295], ["Sb", 0.875, 0.375, 0.1295], ["Sb", 0.625, 0.625, 0.1295], ["Sb", 0.875, 0.875, 0.1295], ["Ga", 0.9972, 0.0023, 0.0846], ["Ga", 0.2547, 0.2544, 0.084], ["Ga", 0.0011, 0.4973, 0.0869], ["Ga", 0.2338, 0.7671, 0.0876], ["Ga", 0.4946, 0.009, 0.0841], ["Ga", 0.7448, 0.251, 0.0848], ["Ga", 0.4914, 0.5057, 0.0872], ["Ga", 0.7504, 0.7516, 0.0866], ["Sb", 0.1323, 0.3889, 0.0417], ["Sb", 0.3817, 0.1422, 0.0349], ["Sb", 0.1232, 0.8884, 0.0393], ["Sb", 0.3626, 0.6419, 0.049], ["Sb", 0.6134, 0.3796, 0.044], ["Sb", 0.8746, 0.1318, 0.0401], ["Sb", 0.6268, 0.8828, 0.0438], ["Sb", 0.8783, 0.6251, 0.0452], ["Ga", 0.0423, 0.2255, 0.0036], ["Ga", 0.2329, 0.0441, 0.9924], ["Ga", 0.991, 0.7513, 0.9985], ["Ga", 0.2101, 0.5699, 0.0008], ["Ga", 0.4923, 0.2903, 0.9883], ["Ga", 0.7692, 0.9824, 0.9985], ["Ga", 0.5098, 0.738, 0.0075], ["Ga", 0.7303, 0.5212, 0.0059], ["O", 0.2069, 0.0181, 0.5994], ["O", 0.6182, 0.8376, 0.787], ["O", 0.0039, 0.7797, 0.8417], ["O", 0.3408, 0.1459, 0.6377], ["Si", 0.4503, 0.0756, 0.7744], ["Si", 0.2263, 0.2659, 0.7245], ["Si", 0.3229, 0.1737, 0.8439], ["N", 0.8057, 0.6014, 0.6998], ["O", 0.0494, 0.8629, 0.6036], ["O", 0.2332, 0.4329, 0.8226], ["N", 0.2457, 0.0457, 0.9388], ["O", 0.9168, 0.3691, 0.7221], ["Si", 0.872, 0.8037, 0.8461], ["O", 0.8496, 0.2758, 0.8357], ["O", 0.4547, 0.4122, 0.8036], ["O", 0.9634, 0.5568, 0.6293], ["O", 0.3777, 0.589, 0.8397], ["Si", 0.4952, 0.4017, 0.597], ["Si", 0.5879, 0.4946, 0.4885], ["Ti", 0.1051, 0.0488, 0.8316], ["Si", 0.8475, 0.041, 0.8169], ["O", 0.5828, 0.582, 0.6713], ["O", 0.6475, 0.5912, 0.7413], ["Si", 0.5427, 0.633, 0.6323], ["O", 0.7828, 0.2636, 0.6498], ["Si", 0.5756, 0.4224, 0.8289], ["Si", 0.6766, 0.5426, 0.6992], ["O", 0.1254, 0.3434, 0.7158], ["O", 0.7804, 0.3527, 0.4539], ["O", 0.5013, 0.55, 0.9303], ["O", 0.6102, 0.1734, 0.4518], ["Ti", 0.008, 0.2649, 0.5493], ["Si", 0.7851, 0.093, 0.7386], ["Ti", 0.5013, 0.2665, 0.9015], ["O", 0.8258, 0.5705, 0.781], ["O", 0.7397, 0.6813, 0.554], ["N", 0.0353, 0.4206, 0.5689], ["Ti", 0.6298, 0.6128, 0.9449], ["O", 0.5495, 0.37, 0.4792], ["Ti", 0.7279, 0.3444, 0.9368], ["O", 0.0705, 0.4688, 0.7715], ["O", 0.0799, 0.8756, 0.943], ["Si", 0.2547, 0.1406, 0.6028], ["Si", 0.5809, 0.2455, 0.4911], ["O", 0.2256, 0.9168, 0.7252], ["O", 0.4593, 0.9001, 0.6104], ["O", 0.0368, 0.5431, 0.7053], ["O", 0.483, 0.5479, 0.5101], ["Si", 0.3641, 0.0497, 0.9141], ["O", 0.5594, 0.1136, 0.7548], ["O", 0.1491, 0.2214, 0.6057], ["O", 0.6376, 0.3162, 0.8127], ["Si", 0.3725, 0.4926, 0.5266], ["O", 0.2931, 0.3175, 0.7607], ["O", 0.9621, 0.7578, 0.6612], ["O", 0.8536, 0.8432, 0.8894], ["Si", 0.9639, 0.0448, 0.6803], ["O", 0.4344, 0.7783, 0.8199], ["O", 0.2753, 0.7945, 0.9456], ["O", 0.9622, 0.068, 0.8369], ["O", 0.8309, 0.8163, 0.6032], ["O", 0.7894, 0.7659, 0.7525], ["Si", 0.7806, 0.6114, 0.5185], ["Si", 0.1083, 0.7047, 0.8543], ["O", 0.9082, 0.5778, 0.5245], ["O", 0.2934, 0.8178, 0.4726], ["O", 0.8568, 0.1045, 0.7765], ["O", 0.4325, 0.155, 0.9281], ["O", 0.7418, 0.0885, 0.8383], ["O", 0.4271, 0.8384, 0.7494], ["O", 0.2023, 0.8528, 0.5525], ["Si", 0.4028, 0.1104, 0.5367], ["Si", 0.919, 0.3721, 0.8545], ["O", 0.6409, 0.7095, 0.6171], ["Si", 0.1946, 0.1208, 0.4949], ["Ti", 0.3062, 0.8823, 0.5172], ["N", 0.8281, 0.9004, 0.8123], ["O", 0.1231, 0.9954, 0.7835], ["O", 0.2946, 0.4406, 0.4895], ["Si", 0.9768, 0.4653, 0.5289], ["O", 0.5138, 0.532, 0.6049], ["O", 0.0047, 0.3499, 0.6401], ["O", 0.1159, 0.6794, 0.9752], ["Si", 0.4038, 0.2423, 0.6606], ["O", 0.8343, 0.2456, 0.949], ["O", 0.9417, 0.3481, 0.8983], ["O", 0.5941, 0.5606, 0.4474], ["O", 0.314, 0.4739, 0.9004], ["N", 0.3051, 0.0401, 0.5114], ["O", 0.4081, 0.3667, 0.9543], ["O", 0.9155, 0.9607, 0.65], ["Ti", 0.7605, 0.3007, 0.6001], ["O", 0.1315, 0.9845, 0.8759], ["O", 0.3971, 0.7419, 0.89], ["Ti", 0.3512, 0.4494, 0.853], ["Si", 0.5121, 0.9094, 0.5689], ["Ti", 0.796, 0.31, 0.6973], ["O", 0.7121, 0.334, 0.8878], ["N", 0.9061, 0.3502, 0.5158], ["Si", 0.5752, 0.2113, 0.7238], ["Si", 0.3977, 0.8085, 0.9289], ["N", 0.9306, 0.2098, 0.5882], ["O", 0.0797, 0.4794, 0.4985], ["Si", 0.1768, 0.8892, 0.5957], ["O", 0.1193, 0.7001, 0.9002], ["Si", 0.3855, 0.4896, 0.9387], ["O", 0.1857, 0.1413, 0.7319], ["O", 0.4979, 0.036, 0.5559], ["Si", 0.7158, 0.7711, 0.5863], ["Si", 0.7419, 0.8702, 0.7749], ["O", 0.431, 0.3418, 0.6317], ["Si", 0.7832, 0.5691, 0.8246], ["O", 0.2715, 0.5833, 0.5307], ["Si", 0.9571, 0.4385, 0.6089], ["O", 0.4652, 0.9794, 0.8036], ["Si", 0.4152, 0.3149, 0.7759], ["O", 0.0281, 0.1404, 0.6585], ["Si", 0.1489, 0.7628, 0.939], ["O", 0.4349, 0.7072, 0.6395], ["Ti", 0.7106, 0.2323, 0.8473], ["O", 0.4037, 0.3695, 0.4214], ["O", 0.5143, 0.1995, 0.6827], ["O", 0.1224, 0.043, 0.4668], ["O", 0.7324, 0.9711, 0.7446], ["Ti", 0.9434, 0.6161, 0.6749], ["Si", 0.3845, 0.8295, 0.639], ["O", 0.3789, 0.0413, 0.7382], ["O", 0.4042, 0.185, 0.7999], ["O", 0.4765, 0.1926, 0.5105], ["Si", 0.1968, 0.5415, 0.4945], ["Si", 0.9572, 0.2546, 0.93], ["O", 0.0026, 0.137, 0.9161], ["Si", 0.4889, 0.854, 0.7898], ["Si", 0.3561, 0.9172, 0.7222], ["Si", 0.9389, 0.8465, 0.6288], ["O", 0.5713, 0.1857, 0.8713], ["O", 0.4269, 0.9351, 0.9204], ["O", 0.3615, 0.2805, 0.8654], ["Ti", 0.1001, 0.0214, 0.9257], ["Si", 0.3553, 0.7148, 0.8482], ["O", 0.3509, 0.0664, 0.8679], ["O", 0.707, 0.7296, 0.9259], ["O", 0.6543, 0.5285, 0.8258], ["O", 0.4069, 0.412, 0.5601], ["Si", 0.7784, 0.3626, 0.4995], ["O", 0.2005, 0.1664, 0.8288], ["O", 0.0888, 0.5871, 0.8349], ["O", 0.4882, 0.7623, 0.9574], ["O", 0.5966, 0.2754, 0.9488], ["N", 0.7123, 0.4891, 0.5095], ["O", 0.3136, 0.2792, 0.691], ["O", 0.3915, 0.8891, 0.6797], ["O", 0.438, 0.8443, 0.538], ["O", 0.6057, 0.3355, 0.5889], ["O", 0.0898, 0.0908, 0.9872], ["O", 0.6883, 0.4121, 0.6959], ["N", 0.8235, 0.4245, 0.5966], ["Si", 0.1086, 0.469, 0.8151], ["O", 0.2591, 0.8254, 0.6244], ["O", 0.6387, 0.8694, 0.5693], ["O", 0.5048, 0.3092, 0.7435], ["Si", 0.024, 0.2264, 0.6242], ["O", 0.2281, 0.7491, 0.8406], ["O", 0.514, 0.4125, 0.8692], ["Si", 0.1445, 0.0152, 0.739], ["O", 0.3316, 0.1775, 0.5673], ["O", 0.8642, 0.1003, 0.7022], ["O", 0.0408, 0.9925, 0.7122], ["O", 0.3099, 0.5623, 0.9647], ["Si", 0.0337, 0.4304, 0.7295], ["O", 0.7782, 0.929, 0.9522], ["O", 0.6209, 0.6354, 0.9971], ["O", 0.8982, 0.753, 0.9588], ["O", 0.6958, 0.2614, 0.514], ["O", 0.2544, 0.2152, 0.4712], ["Si", 0.7737, 0.6373, 0.7459], ["O", 0.0343, 0.3077, 0.9616], ["O", 0.7985, 0.6938, 0.8391], ["O", 0.0359, 0.3768, 0.8347], ["N", 0.7117, 0.2073, 0.7258], ["O", 0.1108, 0.174, 0.5251], ["N", 0.1669, 0.6159, 0.4557], ["O", 0.7644, 0.69, 0.4822], ["Si", 0.8101, 0.8125, 0.932], ["O", 0.8579, 0.489, 0.8492], ["N", 0.7258, 0.4927, 0.9534]]}, "structure_after_r2scan": {"lattice_angstrom": [[12.272, 0.0, 0.0], [0.0, 12.272, 0.0], [0.0, 0.0, 35.548]], "sites_fractional": [["Ga", 0.047, 0.0152, 0.4276], ["Ga", 0.2876, 0.3316, 0.4478], ["Ga", 0.0562, 0.5444, 0.4302], ["Ga", 0.2454, 0.7298, 0.4356], ["Ga", 0.5318, 0.0573, 0.4239], ["Ga", 0.7346, 0.2468, 0.4235], ["Ga", 0.4968, 0.4824, 0.4136], ["Ga", 0.7099, 0.6736, 0.4396], ["Sb", 0.1353, 0.3779, 0.394], ["Sb", 0.3604, 0.1402, 0.3908], ["Sb", 0.1338, 0.8608, 0.3881], ["Sb", 0.3784, 0.6366, 0.3862], ["Sb", 0.6306, 0.3661, 0.3754], ["Sb", 0.8834, 0.1198, 0.3925], ["Sb", 0.6306, 0.8676, 0.399], ["Sb", 0.876, 0.6211, 0.3932], ["Ga", 0.0038, 0.2539, 0.3477], ["Ga", 0.2581, 0.9995, 0.3462], ["Ga", 0.9953, 0.7496, 0.3457], ["Ga", 0.2521, 0.5026, 0.3464], ["Ga", 0.49, 0.239, 0.3425], ["Ga", 0.7523, 0.9933, 0.3485], ["Ga", 0.5065, 0.7614, 0.3461], ["Ga", 0.7608, 0.5042, 0.3434], ["Sb", 0.125, 0.125, 0.3021], ["Sb", 0.375, 0.375, 0.3021], ["Sb", 0.125, 0.625, 0.3021], ["Sb", 0.375, 0.875, 0.3021], ["Sb", 0.625, 0.125, 0.3021], ["Sb", 0.875, 0.375, 0.3021], ["Sb", 0.625, 0.625, 0.3021], ["Sb", 0.875, 0.875, 0.3021], ["Ga", 0.0, 0.0, 0.2589], ["Ga", 0.25, 0.25, 0.2589], ["Ga", 0.0, 0.5, 0.2589], ["Ga", 0.25, 0.75, 0.2589], ["Ga", 0.5, 0.0, 0.2589], ["Ga", 0.75, 0.25, 0.2589], ["Ga", 0.5, 0.5, 0.2589], ["Ga", 0.75, 0.75, 0.2589], ["Sb", 0.125, 0.375, 0.2158], ["Sb", 0.375, 0.125, 0.2158], ["Sb", 0.125, 0.875, 0.2158], ["Sb", 0.375, 0.625, 0.2158], ["Sb", 0.625, 0.375, 0.2158], ["Sb", 0.875, 0.125, 0.2158], ["Sb", 0.625, 0.875, 0.2158], ["Sb", 0.875, 0.625, 0.2158], ["Ga", 0.0, 0.25, 0.1726], ["Ga", 0.25, 0.0, 0.1726], ["Ga", 0.0, 0.75, 0.1726], ["Ga", 0.25, 0.5, 0.1726], ["Ga", 0.5, 0.25, 0.1726], ["Ga", 0.75, 0.0, 0.1726], ["Ga", 0.5, 0.75, 0.1726], ["Ga", 0.75, 0.5, 0.1726], ["Sb", 0.125, 0.125, 0.1295], ["Sb", 0.375, 0.375, 0.1295], ["Sb", 0.125, 0.625, 0.1295], ["Sb", 0.375, 0.875, 0.1295], ["Sb", 0.625, 0.125, 0.1295], ["Sb", 0.875, 0.375, 0.1295], ["Sb", 0.625, 0.625, 0.1295], ["Sb", 0.875, 0.875, 0.1295], ["Ga", 0.9967, 0.0017, 0.0851], ["Ga", 0.2542, 0.2562, 0.0835], ["Ga", 0.0011, 0.4968, 0.0863], ["Ga", 0.2373, 0.764, 0.0867], ["Ga", 0.4935, 0.0087, 0.0842], ["Ga", 0.7463, 0.2495, 0.0858], ["Ga", 0.4927, 0.5035, 0.0864], ["Ga", 0.7496, 0.7515, 0.0862], ["Sb", 0.133, 0.391, 0.0402], ["Sb", 0.3772, 0.1371, 0.0354], ["Sb", 0.1206, 0.8862, 0.0393], ["Sb", 0.3611, 0.636, 0.0464], ["Sb", 0.6162, 0.3741, 0.045], ["Sb", 0.8711, 0.1269, 0.0412], ["Sb", 0.6218, 0.8792, 0.0431], ["Sb", 0.8758, 0.6238, 0.0445], ["Ga", 0.0345, 0.2269, 0.006], ["Ga", 0.2232, 0.0416, 0.9936], ["Ga", 0.9853, 0.7538, 0.9984], ["Ga", 0.2075, 0.5713, 0.9978], ["Ga", 0.4846, 0.2889, 0.9923], ["Ga", 0.762, 0.9808, 0.9982], ["Ga", 0.5071, 0.7353, 0.0052], ["Ga", 0.7277, 0.5163, 0.0062], ["O", 0.2052, 0.0049, 0.6001], ["O", 0.6076, 0.826, 0.7872], ["O", 0.9917, 0.772, 0.8416], ["O", 0.3341, 0.1313, 0.6404], ["Si", 0.441, 0.0569, 0.7752], ["Si", 0.217, 0.2533, 0.7263], ["Si", 0.3132, 0.1605, 0.843], ["N", 0.802, 0.586, 0.702], ["O", 0.0474, 0.8501, 0.6056], ["O", 0.2159, 0.418, 0.8303], ["N", 0.2353, 0.0499, 0.9401], ["O", 0.9048, 0.3526, 0.7252], ["Si", 0.8599, 0.7957, 0.8464], ["O", 0.8312, 0.2716, 0.8382], ["O", 0.4383, 0.406, 0.8035], ["O", 0.9649, 0.5375, 0.6354], ["O", 0.3528, 0.5799, 0.8543], ["Si", 0.4918, 0.3884, 0.5989], ["Si", 0.5944, 0.4872, 0.4907], ["Ti", 0.0934, 0.0405, 0.8328], ["Si", 0.8378, 0.0301, 0.8167], ["O", 0.579, 0.5718, 0.6736], ["O", 0.6429, 0.5734, 0.743], ["Si", 0.5393, 0.6206, 0.6343], ["O", 0.7785, 0.2463, 0.6502], ["Si", 0.561, 0.4179, 0.8266], ["Si", 0.6726, 0.5273, 0.7006], ["O", 0.1139, 0.3297, 0.7198], ["O", 0.7871, 0.3472, 0.4553], ["O", 0.4922, 0.5361, 0.9341], ["O", 0.6155, 0.1664, 0.4533], ["Ti", 0.0107, 0.2558, 0.5506], ["Si", 0.7779, 0.0794, 0.7384], ["Ti", 0.5039, 0.2595, 0.8965], ["O", 0.8188, 0.558, 0.7838], ["O", 0.7407, 0.6702, 0.5562], ["N", 0.0356, 0.4096, 0.5725], ["Ti", 0.6236, 0.6015, 0.9448], ["O", 0.5569, 0.3627, 0.4808], ["Ti", 0.715, 0.3342, 0.937], ["O", 0.0483, 0.4354, 0.7797], ["O", 0.0717, 0.8767, 0.9451], ["Si", 0.2538, 0.1269, 0.6039], ["Si", 0.5879, 0.2382, 0.4928], ["O", 0.2192, 0.9047, 0.7272], ["O", 0.4578, 0.8871, 0.6109], ["O", 0.0274, 0.5302, 0.7141], ["O", 0.4899, 0.5383, 0.5131], ["Si", 0.3547, 0.0544, 0.9158], ["O", 0.5536, 0.0983, 0.7589], ["O", 0.1484, 0.2081, 0.6069], ["O", 0.6245, 0.3119, 0.8113], ["Si", 0.3768, 0.4852, 0.5283], ["O", 0.2818, 0.3049, 0.7629], ["O", 0.9634, 0.743, 0.6642], ["O", 0.8433, 0.8364, 0.8896], ["Si", 0.9594, 0.0318, 0.6818], ["O", 0.4211, 0.743, 0.8141], ["O", 0.2677, 0.7974, 0.9427], ["O", 0.95, 0.0595, 0.8381], ["O", 0.8294, 0.8003, 0.6066], ["O", 0.7807, 0.751, 0.7542], ["Si", 0.7869, 0.6028, 0.5209], ["Si", 0.0973, 0.6996, 0.8545], ["O", 0.914, 0.5705, 0.5285], ["O", 0.2976, 0.8146, 0.4728], ["O", 0.8486, 0.0929, 0.7764], ["O", 0.4205, 0.1644, 0.9268], ["O", 0.7307, 0.0769, 0.8374], ["O", 0.4218, 0.8232, 0.7466], ["O", 0.1982, 0.8455, 0.5514], ["Si", 0.4086, 0.1022, 0.5386], ["Si", 0.8919, 0.3672, 0.8605], ["O", 0.6379, 0.6958, 0.6188], ["Si", 0.2011, 0.116, 0.4964], ["Ti", 0.3076, 0.8758, 0.5177], ["N", 0.8172, 0.8904, 0.8123], ["O", 0.1151, 0.9826, 0.7856], ["O", 0.3002, 0.4364, 0.4907], ["Si", 0.9838, 0.4585, 0.5319], ["O", 0.5102, 0.5179, 0.6078], ["O", 0.0026, 0.3316, 0.6429], ["O", 0.1102, 0.6835, 0.9756], ["Si", 0.3957, 0.2291, 0.6627], ["O", 0.8061, 0.2276, 0.9563], ["O", 0.8854, 0.3369, 0.9052], ["O", 0.5996, 0.5574, 0.4504], ["O", 0.3267, 0.416, 0.9092], ["N", 0.3107, 0.0338, 0.5129], ["O", 0.3883, 0.3955, 0.9804], ["O", 0.9114, 0.9443, 0.6527], ["Ti", 0.7579, 0.2895, 0.6011], ["O", 0.119, 0.9825, 0.8783], ["O", 0.3948, 0.7702, 0.8852], ["Ti", 0.3392, 0.4331, 0.8591], ["Si", 0.5132, 0.8988, 0.5699], ["Ti", 0.7882, 0.2933, 0.6979], ["O", 0.6739, 0.3058, 0.8888], ["N", 0.9136, 0.3445, 0.5172], ["Si", 0.5653, 0.1939, 0.7263], ["Si", 0.3917, 0.8153, 0.9278], ["N", 0.9321, 0.1992, 0.5888], ["O", 0.0888, 0.4744, 0.5033], ["Si", 0.1738, 0.8766, 0.5951], ["O", 0.1069, 0.7008, 0.9005], ["Si", 0.3765, 0.48, 0.9455], ["O", 0.1799, 0.1277, 0.7339], ["O", 0.5028, 0.0264, 0.5579], ["Si", 0.7146, 0.7579, 0.5886], ["Si", 0.732, 0.8573, 0.7749], ["O", 0.4278, 0.3269, 0.6336], ["Si", 0.7669, 0.5629, 0.8259], ["O", 0.2787, 0.579, 0.5321], ["Si", 0.957, 0.4229, 0.6123], ["O", 0.4452, 0.9561, 0.8034], ["Si", 0.4037, 0.302, 0.7774], ["O", 0.0275, 0.1222, 0.659], ["Si", 0.1412, 0.7642, 0.9386], ["O", 0.4317, 0.6951, 0.6412], ["Ti", 0.6915, 0.2183, 0.8448], ["O", 0.4095, 0.3682, 0.4241], ["O", 0.5031, 0.1831, 0.6857], ["O", 0.1301, 0.0415, 0.4669], ["O", 0.7268, 0.9568, 0.7439], ["Ti", 0.9434, 0.6019, 0.6795], ["Si", 0.3802, 0.8163, 0.6383], ["O", 0.3758, 0.0283, 0.7371], ["O", 0.3917, 0.1663, 0.7999], ["O", 0.4853, 0.1854, 0.5136], ["Si", 0.2026, 0.537, 0.4961], ["Si", 0.9267, 0.2428, 0.9355], ["O", 0.9795, 0.1315, 0.9196], ["Si", 0.4768, 0.8326, 0.7881], ["Si", 0.349, 0.905, 0.7211], ["Si", 0.9383, 0.8309, 0.6314], ["O", 0.5517, 0.1637, 0.8655], ["O", 0.4219, 0.9444, 0.9265], ["O", 0.3597, 0.2687, 0.861], ["Ti", 0.0889, 0.0221, 0.9276], ["Si", 0.3436, 0.7096, 0.8491], ["O", 0.3385, 0.057, 0.8693], ["O", 0.6996, 0.7211, 0.927], ["O", 0.6372, 0.5261, 0.8247], ["O", 0.4057, 0.4016, 0.5617], ["Si", 0.7861, 0.3557, 0.5009], ["O", 0.1887, 0.1579, 0.8296], ["O", 0.0776, 0.5804, 0.8363], ["O", 0.4777, 0.7568, 0.9555], ["O", 0.5739, 0.286, 0.9494], ["N", 0.7193, 0.481, 0.5115], ["O", 0.3038, 0.2685, 0.6926], ["O", 0.3794, 0.8798, 0.6782], ["O", 0.4387, 0.8361, 0.5387], ["O", 0.6033, 0.3241, 0.5905], ["O", 0.0823, 0.0933, 0.9884], ["O", 0.682, 0.3967, 0.6966], ["N", 0.8231, 0.4121, 0.6], ["Si", 0.0916, 0.4545, 0.8224], ["O", 0.2565, 0.8087, 0.6224], ["O", 0.6395, 0.8576, 0.5715], ["O", 0.4953, 0.2923, 0.7461], ["Si", 0.0239, 0.2106, 0.6255], ["O", 0.2167, 0.7446, 0.8406], ["O", 0.5054, 0.4073, 0.8679], ["Si", 0.1375, 0.0022, 0.7411], ["O", 0.3357, 0.1653, 0.57], ["O", 0.8595, 0.0918, 0.7026], ["O", 0.0321, 0.9803, 0.715], ["O", 0.2848, 0.5689, 0.9553], ["Si", 0.0207, 0.4122, 0.7353], ["O", 0.7665, 0.9239, 0.9523], ["O", 0.6171, 0.6291, 0.9961], ["O", 0.8894, 0.7514, 0.9596], ["O", 0.7038, 0.2537, 0.5153], ["O", 0.2627, 0.2141, 0.4753], ["Si", 0.7677, 0.622, 0.7477], ["O", 0.0056, 0.3054, 0.964], ["O", 0.7839, 0.6873, 0.8401], ["O", 0.0177, 0.3785, 0.8495], ["N", 0.7014, 0.1913, 0.7264], ["O", 0.1155, 0.1648, 0.527], ["N", 0.1695, 0.6121, 0.4577], ["O", 0.7736, 0.6831, 0.4849], ["Si", 0.8001, 0.8076, 0.9323], ["O", 0.8303, 0.483, 0.8544], ["N", 0.7194, 0.4816, 0.9536]]}, "definitions": "The barrier for holes is the channel's valence edge less the insulator's, and that for electrons is the insulator's conduction edge less the channel's. By our own rule, the glass's valence edge passes over one filled level for every 20 anions, which in oxides usually puts it 0.2 to 0.7 eV under the highest, and with nitrogen can put it further. Its conduction edge passes over up to as many empty levels that are spread over fewer than ten atoms.", "run_times": ["r²SCAN and HSE06 on the channel's crystal in our DFT code (8 atoms): 64 s on 16 vCPUs (AMD EPYC).", "melt, quench and vibrations of the glass with PET-MAD, 6 runs (116 atoms): 2,561 to 2,648 s each on 4 vCPUs (AMD EPYC).", "r²SCAN relaxation of the glass in our DFT code, 6 runs (116 atoms): 139 to 370 s each on 16 vCPUs (Intel Xeon).", "levels of the glass in our DFT code, once with HSE06 and twice with dielectric-dependent PBE0, 6 runs (116 atoms): 276 to 743 s each on 16 vCPUs (Intel Xeon).", "melt and quench of the insulator on the channel with PET-MAD, 10 runs (274 atoms): 931 to 1,778 s each on 16 vCPUs (AMD EPYC, Intel Xeon).", "r²SCAN relaxation of the stack in our DFT code, 10 runs (274 atoms): 431 to 976 s each on 16 vCPUs (AMD EPYC, Intel Xeon)."]}